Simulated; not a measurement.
{"formula": "Nd3MnGaS7", "space_group": "P6_3", "property": "effective masses", "method": {"name": "r²SCAN without spin–orbit coupling or phonons, as the bare bands' conductivity masses, averaged over each edge's carriers at 300 K", "program": "Our DFT code and BoltzTraP2 26.3.1", "known_error": "We have no test on magnets, whose masses depend strongly on the functional."}, "notes": ["A carrier's mass is the harmonic mean over directions.", "The distance to the next band is the least at one k-point, among the states within 0.1 eV of the edge.", "Real 4f levels, which are left out, can lie within the gap, and then take the place of a band edge.", "Spin–orbit coupling splits a degenerate valence top, and can make the holes' density-of-states mass lighter.", "The moments are held in their order, which a real crystal may have lost at 300 K. Another order, even of nearly the same energy, can halve or double a heavy mass.", "Coordinates of k are in the reciprocal axes of the conventional cell.", "The remaining notes are on the crystal's structure and ground state.", "Nd is calculated as trivalent, with its 4f electrons held in the core, so their moment and levels are left out. Its PAW file is pslibrary's, regenerated with an added f projector that was set by agreement with VASP.", "r²SCAN can choose the wrong magnetic order, or give one to a crystal that really has none."], "caution": "The crystal's structure or ground state is in some doubt; see the notes after the results.", "structure": {"cell": {"a": 10.011, "c": 6.154}, "sites": [["Nd", "6c", 0.1483, 0.3772, 0], ["Mn", "2a", 0, 0, 0.3019], ["Ga", "2b", "1/3", "2/3", 0.4212], ["S", "2b", "1/3", "2/3", 0.7854], ["S", "6c", 0.0963, 0.2375, 0.5658], ["S", "6c", 0.0953, 0.5754, 0.2711]], "relaxed_in": "r²SCAN", "starting_structure": "a calculated one from the Materials Project"}, "values": {"electron_mass_mₑ": 2.7, "electron_masses_by_direction_mₑ": {"in the ab plane": 5.4, "along c": 1.3}, "electron_density_of_states_mass_mₑ": 3.7, "effective_density_of_conduction_states_at_300_K_per_cm3": 1.8e+20, "conduction_bottom_at": "near k = (0.32, 0.3, 0.43)", "distance_to_the_next_conduction_band_of_its_spin_eV": 0.01, "hole_mass_mₑ": 2.4, "hole_masses_by_direction_mₑ": {"in the ab plane": 2.5, "along c": 2.2}, "hole_density_of_states_mass_mₑ": 4.0, "effective_density_of_valence_states_at_300_K_per_cm3": 2e+20, "valence_top_at": "A", "distance_to_the_next_valence_band_of_its_spin_eV": 0.0}, "ground_state": {"method": "r²SCAN", "program": "our DFT code", "energy_above_hull_meV_per_atom": 0, "magnetic_order_without_4f_moments": "antiferromagnetic"}, "notes_on_the_results": {"notes": ["Two bands of one spin meet at the valence top.", "The remaining notes are on the crystal's structure and ground state.", "Without a U, the gap in r²SCAN of a compound with moments on an open d shell can be several times too narrow."]}, "run_times": {"this_property": ["Our DFT code, r²SCAN single point with band energies, 6 runs (24 atoms, 96 k-points, spin-polarised): from 32 s (bands at 2 k-points) to 3.8 min (bands at 320 k-points) on 16 vCPUs (AMD EPYC), summing to 13 min.", "BoltzTraP2, band interpolation and Boltzmann transport (24 atoms, 10 bands, 267 irreducible k-points): 4 s on 4 vCPUs (Intel Xeon).", "Together these used 3.4 vCPU-hours."]}}